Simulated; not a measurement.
{"formula": "Sc2Pd4GaSn", "space_group": "R-3m", "property": "Mössbauer parameters", "of": {"nucleus": "119Sn"}, "method": {"name": "r²SCAN", "program": "dft", "known_error": "In our tests its isomer shifts missed 27 measured ones by 0.12 mm/s on average, and its splittings were typically a quarter off, and too large for tin(II)."}, "notes": ["The parameters are for atoms at rest. Velocities are for the γ ray of 23.87 keV. The splitting has the sign of eQVzz, for the excited level's tabulated quadrupole moment Q of −132 mb (Stone, IAEA, INDC(NDS)-0833, 2021).", "The isomer shift is against CaSnO₃ or SnO₂, from the density at the nucleus by a straight line that is fitted to the measured shifts of 27 sites. How well it ranks similar crystals hasn't been tested.", "Spin–orbit coupling is left out, which can move the gradients at and beside Sn. In our tests it moved some heavy elements' by next to nothing, and Bi's in Bi₂Se₃ by over half."], "values": {"sites": {"Sn": {"isomer_shift_mm_per_s": 1.46, "quadrupole_splitting_mm_per_s": 0.02, "Vzz_1e21_V_per_m2": -0.27, "asymmetry": 0, "Vzz_axis": "along c (towards a neighbouring Pd)"}}}, "structure": {"cell": {"a": 4.553, "c": 22.33}, "sites": [["Sc", "6c", 0, 0, 0.2514], ["Pd", "6c", 0, 0, 0.1193], ["Pd", "6c", 0, 0, 0.3722], ["Ga", "3a", 0, 0, 0], ["Sn", "3b", 0, 0, 0.5]], "relaxed_in": "r²SCAN", "starting_structure": "a calculated one from the Alexandria database"}, "ground_state": {"method": "r²SCAN", "program": "dft", "energy_above_hull_meV_per_atom": 2, "magnetic_order": "none"}, "notes_on_the_results": {"notes": ["By Löwdin's projections, Sn's valence shell holds 1.37 s and 3.18 p electrons, of which the p orbital along the axis of Vzz holds 1.06 electrons, and the two across it 1.06 each on average. These counts move charge from anions to cations, so they compare only between sites with like neighbours, and to about 0.03 electron. In our tests an imbalance of under 0.2 electron followed the gradient poorly. In a few test crystals an s electron was worth about +3.6 mm/s of shift, and a p electron −0.4."]}, "run_times": {"this_property": ["r²SCAN single point with electric field gradients (8 atoms, 2,916 k-points): 13 s on 16 vCPUs (AMD EPYC).", "r²SCAN single point with electric field gradients (8 atoms, 1,372 k-points): 22 s on 4 vCPUs (AMD EPYC).", "r²SCAN single point (8 atoms, 864 k-points): 24 s on 4 vCPUs (AMD EPYC).", "Together these used 6.5 vCPU-minutes."]}}